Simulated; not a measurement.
{"formula": "YBi3Cr4O12", "space_group": "Pm", "property": "electronic permittivity and Born charges", "method": {"name": "HSE06 perturbation theory, with the ions held, on the structure from r²SCAN+U (U = 1 eV on Cr), in its magnetic order", "program": "dft", "known_error": "In our tests of HSE06 on 15 magnetic insulators, beside four in which it gave no value or didn't finish, the electronic permittivity was typically 6% from the measured one, and no crystal's mean error was much over 10%, except in two compounds of Eu, whose values were 20 and 51% too high."}, "notes": ["The indices and the reflectance, at normal incidence, hold well below the gap and above the vibrations, and the polarisability is by Clausius and Mossotti's relation. A single permittivity is a mean over directions, and the single index and the reflectance follow from the mean electronic permittivity. The principal indices are listed lowest first, and the birefringence is their spread.", "Tensors have x along a and y in the plane of a and b, and a Born tensor is that of the atom at its site's listed position, with a row for each direction of the field. An element's sites are numbered in the structure's order.", "The structure's stability wasn't tested in HSE06.", "The values leave out spin–orbit coupling.", "The remaining notes are on the crystal's structure and ground state.", "In our tests on oxides, the gap in r²SCAN with a U missed measured ones by 0.5 eV on average, and was about as often too wide as too narrow.", "With spin–orbit coupling a gap in r²SCAN+U is usually too narrow, so it needn't be nearer the real one than the gap without.", "r²SCAN+U can choose the wrong magnetic order, or give one to a crystal that really has none."], "structure": {"cell": {"a": 5.367, "b": 7.697, "c": 5.566, "beta": 90.03}, "sites": [["Y", "1a", -0.0003, 0, 0.0013], ["Bi", "1a", 0.4752, 0, 0.5101], ["Bi", "1b", 0.4964, 0.5, 0.6098], ["Bi", "1b", 0.9783, 0.5, 0.1077], ["Cr", "2c", 0.4846, 0.2467, 0.063], ["Cr", "2c", 0.9847, 0.2476, 0.5616], ["O", "1a", 0.5868, 0, 0.0862], ["O", "1a", 0.8948, 0, 0.5967], ["O", "1b", 0.076, 0.5, 0.538], ["O", "1b", 0.3952, 0.5, 0.0406], ["O", "2c", 0.1788, 0.1987, 0.2603], ["O", "2c", 0.2771, 0.1983, 0.7732], ["O", "2c", 0.6796, 0.292, 0.3636], ["O", "2c", 0.7885, 0.2893, 0.8621]], "relaxed_in": "r²SCAN+U (U = 1 eV on Cr)", "starting_structure": "a guess, made by putting other elements into another crystal's structure, and relaxing or resizing it with learned potentials"}, "values": {"electronic_permittivity": 5.94, "refractive_index": 2.44, "principal_refractive_indices": [2.429, 2.433, 2.452], "birefringence": 0.023, "reflectance_below_the_gap": 0.175, "electronic_polarisability_Å3_per_formula_unit": 34.2, "electronic_permittivity_tensor": [[6.01, 0, -0.01], [0, 5.9, 0], [-0.01, 0, 5.92]], "born_charges_e": [{"site": "Y", "mean": 4.11, "tensor": [[4.18, 0, 0.27], [0, 4.09, 0], [-0.11, 0, 4.06]]}, {"site": "Bi1", "mean": 5.19, "tensor": [[5.13, 0, -0.38], [0, 5.5, 0], [-0.22, 0, 4.95]]}, {"site": "Bi2", "mean": 4.9, "tensor": [[5.08, 0, -0.63], [0, 4.63, 0], [-0.13, 0, 4.97]]}, {"site": "Bi3", "mean": 5.1, "tensor": [[5.37, 0, 0.75], [0, 4.8, 0], [0.25, 0, 5.14]]}, {"site": "Cr1", "mean": 3.46, "tensor": [[3.26, 0.06, 0.07], [0.13, 3.43, -0.08], [0.24, -0.3, 3.69]]}, {"site": "Cr2", "mean": 3.46, "tensor": [[3.57, 0.13, -0.14], [-0.12, 3.43, -0.08], [-0.23, -0.13, 3.39]]}, {"site": "O1", "mean": -2.66, "tensor": [[-2.11, 0, 0.48], [0, -3.36, 0], [0.42, 0, -2.5]]}, {"site": "O2", "mean": -2.65, "tensor": [[-2.95, 0, -0.45], [0, -3.27, 0], [-0.51, 0, -1.73]]}, {"site": "O3", "mean": -2.76, "tensor": [[-3.01, 0, -0.58], [0, -2.87, 0], [-0.67, 0, -2.4]]}, {"site": "O4", "mean": -2.77, "tensor": [[-2.96, 0, 0.59], [0, -2.9, 0], [0.7, 0, -2.45]]}, {"site": "O5", "mean": -2.75, "tensor": [[-2.84, 0.45, 0.32], [0.47, -2.5, 0.17], [0.41, 0.15, -2.93]]}, {"site": "O6", "mean": -2.76, "tensor": [[-2.71, -0.06, -0.31], [0.1, -2.51, -0.37], [-0.34, -0.35, -3.05]]}, {"site": "O7", "mean": -2.85, "tensor": [[-2.8, -0.25, -0.2], [-0.15, -2.77, -0.17], [-0.18, -0.23, -2.99]]}, {"site": "O8", "mean": -2.78, "tensor": [[-2.84, 0.02, 0.24], [-0.04, -2.39, -0.32], [0.23, -0.3, -3.11]]}]}, "ground_state": {"method": "r²SCAN+U", "program": "dft", "energy_above_hull_meV_per_atom": 19, "magnetic_order": "antiferromagnetic"}, "run_times": {"this_property": ["HSE06 single point (20 atoms, 24 k-points, spin-polarised): 77 s on 16 vCPUs (Intel Xeon).", "HSE06 DFPT permittivity and Born charges with their ground state (20 atoms, 24 k-points, further k-points of its own for the field's response, spin-polarised): 13 min on 32 vCPUs (Intel Xeon).", "Together these used 7.2 vCPU-hours."]}}